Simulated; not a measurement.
{"formula": "C18H22N2O10", "space_group": "P-1", "property": "relaxed structure and formation energy", "method": {"name": "r²SCAN+rVV10", "program": "dft", "known_error": "On molecular and organic crystals with hydrogen in our tests, none with a Hubbard U, it put 14 formation energies 0.1 eV per atom below their measured enthalpies, and made volumes 5% too small, on average. Its competing phases and elements may have used any of our builds. Put on one zero, their energies agreed within 0.13 meV per atom in nine of ten, but about one magnetic run in fifty ended in another state."}, "notes": ["The hull is built from a list of measured and predicted phases of these elements, in the same method. Most of those were relaxed by a learned potential and then loosely by DFT, which in a few left the potential's cell as it was.", "The formation energy leaves out zero-point energy, which matters with so much hydrogen, and in our tests those of compounds rich in N–H bonds lay 0.06 to 0.19 eV per atom below their measured enthalpies.", "The cohesive energy is relative to free atoms, and not to free molecules.", "An organic compound can lie far above the hull and still keep, since its bonds change only over high barriers.", "The groups are judged by their atoms' distances, and leave out bonds to metals.", "A label such as C1 counts that element's sites, in the structure's order.", "The formation energy is relative to graphite, H₂ molecules, O₂ molecules and N₂ molecules.", "Our list of phases has no other structure of this formula, so none was compared.", "In a crystal of molecules, the gap in r²SCAN+rVV10 was typically 35 to 45% narrower than by G₀W₀ in our tests."], "values": {"formation_energy_eV_per_atom": -0.499, "energy_above_hull_meV_per_atom": 150, "cohesive_energy_eV_per_atom": 4.89, "band_gap_eV": 2.39, "gap_is_direct": false, "least_direct_gap_eV": 2.43, "density_g_per_cm3": 1.6, "volume_Å3_per_atom": 8.53, "magnetic_order": "none", "covalent_groups_of_non_metals_per_formula_unit": {"C7H7NO2": 2, "C4H4O4": 1, "H2O": 2}, "dimensions_of_bonding": 0, "is_polar": false, "nearest_neighbours_Å": {"H–O": 0.98, "H–N": 1.01, "C–H": 1.08, "C–O": 1.23, "C–C": 1.33}, "neighbours": {"C1, C2, C3, C5 and C7": "1 H at 1.08 Å and 2 C at 1.33 to 1.48 Å (C–C–C 119 to 122°)", "C4": "1 O at 1.34 Å and 2 C at 1.40 Å", "C6": "3 C (2 at 1.40 and 1 at 1.47 Å)", "C8": "2 O at 1.23 and 1.31 Å (124° apart) and 1 C at 1.48 Å", "C9": "1 O at 1.26 Å, 1 N at 1.33 Å and 1 C at 1.47 Å", "H1, H2, H3, H4 and H5": "1 C at 1.08 Å", "H6": "1 N at 1.01 Å, facing 1 O at 2.21 Å (N–H···O 135°)", "H7 and H10": "1 O at 0.98 Å, facing 1 O at 1.76 to 1.83 Å (O–H···O 159 to 171°)", "H8 and H9": "1 O at 1.01 to 1.02 Å, facing 1 O at 1.52 to 1.61 Å (O–H···O 168°)", "H11": "1 N at 1.02 Å, facing 1 O at 1.93 Å (N–H···O 169°)", "O1 and O2": "1 H at 1.01 to 1.02 Å and 1 C at 1.31 to 1.34 Å", "O3 and O5": "1 C at 1.23 to 1.26 Å", "O4": "2 H at 0.98 Å (107° apart)", "N": "2 H at 1.01 and 1.02 Å (118° apart) and 1 C at 1.33 Å"}, "lowest_mixture_of_other_formulas": [{"formula": "H2O", "space_group": "R-3", "share_of_atoms": 0.346, "formation_energy_eV_per_atom": -1.067, "structure_is_from": "the Materials Project"}, {"formula": "(NH4)2CO3·H2O", "space_group": "Pnma", "share_of_atoms": 0.327, "formation_energy_eV_per_atom": -0.855, "structure_is_from": "OQMD"}, {"formula": "C", "share_of_atoms": 0.327}], "energy_above_that_mixture_meV_per_atom": 150}, "structure": {"cell": {"a": 6.813, "b": 6.881, "c": 10.325, "alpha": 95.68, "beta": 110.79, "gamma": 97.25}, "sites": [["C", "2i", 0.0051, 0.0512, 0.2125], ["C", "2i", 0.0183, 0.4711, 0.9424], ["C", "2i", 0.0357, 0.2744, 0.4604], ["C", "2i", 0.1402, 0.8755, 0.6113], ["C", "2i", 0.1543, 0.9887, 0.7355], ["C", "2i", 0.1784, 0.2053, 0.2805], ["C", "2i", 0.1907, 0.3161, 0.4054], ["C", "2i", 0.2094, 0.5619, 0.9196], ["C", "2i", 0.3421, 0.2566, 0.222], ["H", "2i", -0.0106, 0.9646, 0.1147], ["H", "2i", 0.0475, 0.3556, 0.5589], ["H", "2i", 0.0914, 0.6457, 0.1387], ["H", "2i", 0.2889, 0.1069, 0.7902], ["H", "2i", 0.3252, 0.4342, 0.4608], ["H", "2i", 0.3072, 0.9781, 0.1147], ["H", "2i", 0.3296, 0.8097, 0.3972], ["H", "2i", 0.3582, 0.5256, 0.7904], ["H", "2i", 0.4032, 0.0258, 0.6093], ["H", "2i", 0.413, 0.6633, 0.3099], ["H", "2i", 0.4715, 0.1669, 0.0825], ["O", "2i", 0.2241, 0.4689, 0.8069], ["O", "2i", 0.2916, 0.906, 0.557], ["O", "2i", 0.3381, 0.7058, 0.9965], ["O", "2i", 0.3914, 0.8005, 0.3254], ["O", "2i", 0.4574, 0.4263, 0.2586], ["N", "2i", 0.3633, 0.1247, 0.1263]], "relaxed_in": "r²SCAN+rVV10", "before_relaxation": {"source": "a measured one from the Crystallography Open Database", "space_group": "P-1", "cell": {"a": 7.038, "b": 7.257, "c": 10.452, "alpha": 97.4, "beta": 108.96, "gamma": 97.8}, "sites": [["C", "2i", 0.0141, 0.0499, 0.2122], ["C", "2i", 0.0204, 0.4718, 0.9431], ["C", "2i", 0.0296, 0.27, 0.4568], ["C", "2i", 0.1362, 0.8793, 0.6133], ["C", "2i", 0.143, 0.9905, 0.7351], ["C", "2i", 0.1794, 0.2021, 0.279], ["C", "2i", 0.1842, 0.3108, 0.4023], ["C", "2i", 0.2056, 0.5648, 0.918], ["C", "2i", 0.3441, 0.2528, 0.2213], ["H", "2i", 0.0092, 0.975, 0.1316], ["H", "2i", 0.0367, 0.3416, 0.5392], ["H", "2i", 0.0692, 0.6285, 0.1227], ["H", "2i", 0.2515, 0.0909, 0.781], ["H", "2i", 0.2923, 0.4115, 0.4483], ["H", "2i", 0.3168, 0.9947, 0.1136], ["H", "2i", 0.3341, 0.7919, 0.3859], ["H", "2i", 0.3465, 0.5129, 0.7884], ["H", "2i", 0.3813, 0.0071, 0.5999], ["H", "2i", 0.4104, 0.6656, 0.3137], ["H", "2i", 0.4773, 0.1593, 0.0933], ["O", "2i", 0.2324, 0.4684, 0.8105], ["O", "2i", 0.288, 0.9119, 0.5581], ["O", "2i", 0.3191, 0.7119, 0.9889], ["O", "2i", 0.396, 0.7949, 0.3273], ["O", "2i", 0.4519, 0.4179, 0.2567], ["N", "2i", 0.3729, 0.1224, 0.1293]]}}, "measured": ["Measured at 150 K: a = 7.038 Å, b = 7.257 Å, c = 10.452 Å, α = 97.40°, β = 108.96° and γ = 97.80° (Tothadi and Desiraju, Crystal Growth & Design, 2012; COD 4507097). The relaxed volume is 9.8% smaller. In the measured cell, the relaxed fractional coordinates put every atom but H within 0.15 Å of its measured place, and every H within 0.26 Å. A measured place of H is often rough, above all where it was found with X-rays, which hardly see H and put it too near the atom that it is bonded to."], "notes_on_the_results": {"notes": ["DFT reaches this structure both by itself and after a learned potential has taken the relaxation's first steps. No distortion of lower symmetry was looked for, except any that an order of spins or orbitals brings, so the crystal may be unstable against one.", "Its volume ends 10% smaller than in the measured structure from which it began. The calculation leaves out thermal and zero-point expansion.", "The strongest bonds, judged by their lengths, form separate C₇H₇O₂N, C₄H₄O₄ and H₂O groups, and the shortest contact between those is H–O at 1.52 Å. Between atoms other than H it is O–O at 2.54 Å.", "No moments survive from a start with parallel spins.", "The band gap is indirect, from Γ to the zone-boundary point k = (−0.5, 0.5, 0.5). The least direct gap lies at a point near k = (0, 0.23, 0.19). Here k is in the reciprocal axes of the conventional cell."]}, "run_times": {"relaxation_and_ground_state": ["The learned potential PET-MAD, first guess at the structure, which DFT may not use (52 atoms): 42 s on 4 vCPUs (AMD EPYC).", "r²SCAN+rVV10 single point, 2 runs (52 atoms, 24 k-points, spin-polarised): 19 to 25 s each on 16 vCPUs (Intel Xeon).", "r²SCAN+rVV10 relaxation, 5 runs (52 atoms): from 9 s (24 k-points, 2 steps) to 35 s (24 k-points, 14 steps) on 16 vCPUs (Intel Xeon), summing to 1.8 min.", "r²SCAN+rVV10 single point with band energies, 2 runs (52 atoms, 24 k-points): 10 s (bands at 29 k-points) and 27 s (bands at 91 k-points) on 16 vCPUs (Intel Xeon).", "Together these used 53 vCPU-minutes."]}}